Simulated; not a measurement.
{"film": "amorphous In–Ga oxide (In:Ga = 1:2)", "defect": "an oxygen vacancy", "method": "Plane-wave PAW DFT in VASP 6.6.1, with the potentials In_d, Ga_d_GW, Zn, O and H, at 450 eV, in a periodic amorphous cell of about 72 metal atoms, made self-consistent at the one k-point (¼, ¼, ¼). Each run begins with a rough one in PBEsol, which in a charged cell gives a BRMIX warning, as it starts from neutral atoms. Every run is a single point at a structure that r²SCAN relaxed in our DFT code, in a cell that a learned potential had quenched. A defect's structure is a minimum from a search about one site. It needn't be the lowest there, nor its charge the stable one. The cell has one defect for about 100 O, and a uniform background cancels any charge. Its O are matched to the perfect film's by the least movement, which also names any vacant site, and a distance from the defect is from the nearest of that site and its H. r²SCAN and LAK are meta-GGAs, and HSE06 is a screened hybrid. A quadrupole coupling, as NMR sees it, is C_Q = eQV_zz/h, where V_zz is the largest principal value in size of the electric field gradient at the nucleus, with the atoms at rest and no spin. η is that tensor's asymmetry, from 0 to 1, and near 1 the sign of C_Q means little. Q is 2.85783 for ²H, −25.58 for ¹⁷O, 772 for ¹¹⁵In, 107 for ⁷¹Ga and 122 for ⁶⁷Zn, in mb (Pyykkö, Mol. Phys. 116, 1328, 2018), the last good to 8%. The cores are frozen, so their polarisation is left out. The atoms described are any H, any hydroxyl's O, the nearest metal to any H on metal and, where electrons are trapped, the nearby metal or pair of metals whose spheres gain most s electrons in r²SCAN. Beside an H, those must also match the metals that hold the electrons in our DFT code. If that leaves no O or no metal, the most changed one is added, which is that within 4 Å whose 1s level the defect moves most, up or down. In, Ga and Zn count as bonded to O within 2.65, 2.35 and 2.5 Å, and to H within 2.45, 2.2 and 2.25, and H to O within 1.3.", "film's_making": "The film is modelled by 8 cubic, periodic and stoichiometric cells of 180 atoms, with no surface and no hydrogen of their own. A learned potential cooled each from a melt, at 10 K/ps from 1,900 to 700 K, at no pressure. r²SCAN relaxed the cells to zero pressure, though a cube keeps a shear stress of about 1 GPa, and aged them: it put a vacancy (neutral, and +2) or a proton at each O, or a hydride beside each metal atom, relaxed, undid that and relaxed again, and kept any form that was over 0.04 eV lower with no O–O or metal–metal bond. A wider search can still find lower ones. A sputtered or ALD film isn't made so, and its structure may differ.", "known_errors": "Against PySCF's r²SCAN with all electrons in 11 small molecules, the gradients at In, Ga and Zn were on average 10 to 12% too small with the usual potentials, and 2 to 4% with semicore ones, which free the next s and p shells. With either they were about 4% too small at O, and 3% too large at H. In four cells of amorphous InGaZnO₄, semicore potentials raised In's by 10%, Ga's by 9% and Zn's by 4%. No value here is corrected for that. In five defects' cells with the usual potentials, a cutoff of 600 eV or four k-points moved an element's in r²SCAN by under 1% on average. No larger cell was tried, and no second code has repeated a film.", "lab_check": "Against seven measured couplings of Zn, Ga and O in crystalline oxides and hydroxides, r²SCAN's median miss was 20%, which misses our bar of 15%, LAK's 20% and HSE06's 18%. r²SCAN's were 20 to 26% too small at three Ga, 43% at the one Zn, and up to 17% too large at three O. With semicore potentials, which we tried afterwards, its median miss was 18%. We found none at In or H, or in a film.", "series": "Quadrupole couplings: oxygen vacancies in amorphous In–Ga oxide (In:Ga = 1:2)", "cell": {"name": "cell 5, site 92", "atoms_with_no_defect": "In24 Ga48 O108", "side_Å": 13.04, "film's_density_g/cm³": 5.82}, "charge": "+2", "metals_about_the_vacant_site_in_the_perfect_film": "In2Ga", "atoms_within_4_Å_of_the_defect_or_described_below,_by_their_numbers_in_this_cell,_xyz_in_Å": "the vacant site: 0.00 0.00 0.00; Ga 24: 1.43 0.67 -1.40; O 105: 0.22 -0.70 -2.04; In 21: 1.10 -1.52 1.14; O 135: 0.93 2.11 -0.34; O 168: 2.35 -0.26 -0.01; In 15: -1.09 2.13 0.25; O 86: -2.71 0.75 0.42; Ga 33: -0.55 -2.30 -1.62; O 114: 0.53 -2.91 -0.28; O 148: -0.96 -2.10 1.89; O 120: -0.43 2.10 2.27; O 151: 1.41 -0.23 2.78; O 99: -2.25 -2.10 -0.88; O 130: -1.86 2.18 -1.70; Ga 26: 1.21 1.54 2.76; O 91: 0.45 1.57 -3.01; Ga 51: -2.41 -2.65 0.85; Ga 59: -3.28 1.03 -1.37; Ga 30: -0.13 -0.04 -3.85; O 85: 2.75 2.17 1.81; O 122: 2.96 1.02 -2.44", "nuclei": [{"nucleus": "¹⁷O of atom 105", "is": "the most changed O within 4 Å", "neighbours_(and_how_many_O_each_metal_has)": "Ga at 1.82 Å (4 O), Ga at 1.94 Å (5 O), Ga at 1.96 Å (5 O)", "from_the_defect_Å": 2.17, "in_the_perfect_film": "Ga at 1.82 Å (4 O), Ga at 1.93 Å (5 O), Ga at 2.01 Å (5 O)", "moved_from_there_Å": 0.56, "in_the_perfect_film_in_r²SCAN": {"C_Q_MHz": 4.49, "η": 0.52}, "C_Q_MHz": {"r²SCAN": 5.05, "LAK": 4.64, "HSE06": 5.3}, "η": {"r²SCAN": 0.73, "LAK": 0.76, "HSE06": 0.72}}, {"nucleus": "¹¹⁵In of atom 21", "is": "the most changed metal within 4 Å", "neighbours": "O at 2.07, 2.08, 2.11, 2.12 and 2.26 Å; nearest metal Ga at 3.02 Å", "from_the_defect_Å": 2.19, "in_the_perfect_film": "O at 2.07, 2.08, 2.09, 2.15 and 2.15 Å; nearest metal Ga at 3.09 Å", "moved_from_there_Å": 0.32, "in_the_perfect_film_in_r²SCAN": {"C_Q_MHz": 275, "η": 0.37}, "C_Q_MHz": {"r²SCAN": -224, "LAK": -222, "HSE06": -237}, "η": {"r²SCAN": 0.47, "LAK": 0.46, "HSE06": 0.48}}], "other_atoms_within_4_Å": {"columns": "the atom (and its neighbours), its distance from the defect in Å, C_Q in MHz in the perfect film in r²SCAN, the same here in r²SCAN, LAK and HSE06, and η here in r²SCAN", "rows": ["Ga 24 (5 O) 2.11 7.8 7.1 7.0 7.1 0.91", "O 135 (In2Ga) 2.33 3.81 6.57 6.26 6.77 0.27", "O 168 (In2Ga, was InGa2) 2.37 4.52 5.98 5.57 6.21 0.60", "In 15 (5 O, was 6 O) 2.40 -133 217 213 229 0.73", "O 86 (InGa2) 2.84 4.88 4.69 4.34 4.91 0.57", "Ga 33 (4 O) 2.86 -15.4 -14.4 -14.3 -14.9 0.41", "O 114 (InGa2) 2.97 5.33 6.01 5.57 6.23 0.24", "O 148 (InGa2) 2.98 5.57 6.19 5.82 6.37 0.43", "O 120 (In2Ga) 3.12 3.69 4.08 3.82 4.22 0.34", "O 151 (InGa2) 3.13 4.34 4.67 4.39 4.81 0.25", "O 99 (Ga3) 3.21 6.34 5.95 5.58 6.13 0.07", "O 130 (InGa2) 3.33 -5.10 5.33 4.91 5.57 0.76", "Ga 26 (4 O) 3.39 24.5 20.7 20.6 21.5 0.31", "O 91 (InGa3) 3.43 -1.84 -2.27 2.19 -2.33 0.96", "Ga 51 (4 O) 3.68 11.1 11.7 11.9 12.4 0.49", "Ga 59 (4 O) 3.70 16.2 -15.4 -15.3 -16.0 0.90", "Ga 30 (5 O) 3.85 -10.9 -20.7 -21.1 -21.5 0.19", "O 85 (In3Ga) 3.94 1.40 1.55 1.46 1.61 0.90", "O 122 (InGa2) 3.97 4.43 4.65 4.35 4.88 0.49"]}, "run_times": ["r²SCAN ground state, with core levels and field gradients, in VASP, 2 runs (179 to 180 atoms): 662 to 714 s each on 16 vCPUs (AMD EPYC, Intel Xeon).", "LAK ground state, with core levels and field gradients, in VASP (179 atoms): 1,057 s on 16 vCPUs (AMD EPYC).", "HSE06 ground state, with core levels and field gradients, in VASP (179 atoms): 3,487 s on 16 vCPUs (AMD EPYC)."]}